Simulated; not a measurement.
{"formula": "Ca3Rh7Zn2", "space_group": "R-3m", "property": "orbital make-up of the electronic states", "method": {"name": "r²SCAN, with Löwdin's projections of the states", "program": "our DFT code", "known_error": "In our tests on 61 crystals, our DFT code and VASP agreed within 0.05 eV on a centre and 1 point on a share nine times in ten, but another choice of orbitals often changes a share by 10 to 60% of itself, and typically moves a centre by 0.1 eV, or by 0.3 for an early metal's d and 0.7 for a metal's p."}, "notes": ["Our DFT code projects the states on free atoms' orbitals, made orthogonal by Löwdin's method, and our own script averages over energy, so counts and shares are approximate.", "A shell's centre is the mean energy of the middle 80% of its filled states, over all its element's atoms, and its marks are the means around their 10% and 90% points. Its count includes its share of the bonds, so a formally empty shell has one too.", "In our tests against measurement (in arXiv:1505.05245 and arXiv:2007.11150), r²SCAN put the d states of Zn and Cd 1.6 to 3.2 eV too high.", "Energies are from the Fermi level, and states are counted down to −12 eV, or −17 for Zn 3d. A shell may have gaps between its marks, so its centre is a mean and needn't be a level. Weight in a distant band can pull a mark far out, and the centre too.", "Densities of states are of both spins, and are converged to about 5%, except beside narrow peaks and in dips. Those at the Fermi level are averaged over about 0.1 eV, so beside a steep edge they take in its tail.", "The rest of the states lies in shells that aren't named, such as most elements' outer s, or in no orbital, as between the atoms. Most metals' empty p shells aren't projected on, so their neighbours' counts and shares take in part of that weight.", "The empty d shell of Ca is projected on for the shares, and not for the counts.", "The d shell of Ca is wide enough to take in part of the neighbours' states, so its weight at the Fermi level can be too high."], "values": {"filled_shells": {"Rh 4d": {"electrons_per_atom": 8.5, "centre_eV": -2.17, "lower_mark_eV": -4.0, "upper_mark_eV": -0.5}, "Zn 3d": {"electrons_per_atom": 10.0, "centre_eV": -7.05, "lower_mark_eV": -7.2, "upper_mark_eV": -6.5}}, "states_at_the_fermi_level_per_eV_per_atom": 0.7, "mean_states_per_eV_per_atom_in_ranges_from_the_fermi_level": {"−1.5 to 0 eV": 1.31, "−0.3 to 0 eV": 1.04, "0 to 0.3 eV": 0.48, "0 to 1.5 eV": 0.5}, "shares_at_the_fermi_level_percent": {"Rh 4d": 84, "Ca 3d": 4, "Zn 3d": 1, "the rest": 11}, "states_at_the_fermi_level_per_eV_per_atom_of_its_element": {"Ca 3d": 0.12, "Rh 4d": 1.01, "Zn 3d": 0.021}}, "structure": {"cell": {"a": 5.346, "c": 24.859}, "sites": [["Ca", "3a", 0, 0, 0], ["Ca", "6c", 0, 0, 0.1401], ["Rh", "3b", 0, 0, 0.5], ["Rh", "18h", 0.1642, 0.8358, 0.2508], ["Zn", "6c", 0, 0, 0.3348]], "relaxed_in": "r²SCAN", "starting_structure": "a calculated one from the Alexandria database"}, "ground_state": {"method": "r²SCAN", "program": "our DFT code", "energy_above_hull_meV_per_atom": 11, "magnetic_order": "none"}, "notes_on_the_results": {"notes": ["Within 1.5 eV of the Fermi level the density of states, per eV and atom and averaged over about 0.1 eV, is highest (1.87) at −0.50 eV. Within 1.5 eV of the Fermi level it is lowest (0.36) at the upper end of that range."]}, "run_times": {"this_property": ["Our DFT code, r²SCAN single point with density of states, 2 runs (12 atoms, 8×8×8 k-mesh, 15×15×15 k-mesh for the density of states): 41 to 45 s each on 16 vCPUs (AMD EPYC).", "Of these, the runs added for the analysis of the shells (methods run: r²SCAN) used 11 vCPU-minutes.", "Of these, the runs added for the analysis of the Fermi level (methods run: r²SCAN) used 12 vCPU-minutes.", "A calculation may also rest on runs that weren't added for it."]}}